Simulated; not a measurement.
{"formula": "Bi2Sn3Se6", "space_group": "R-3m", "property": "phonon spectrum", "method": {"name": "harmonic phonons by finite displacements in r²SCAN+rVV10", "program": "The DFT code for the forces and phonopy 4.13 for the interpolation, with our own scripts for the force constants and sums", "known_error": "In our tests of r²SCAN on insulators without moments, the highest optical frequency at Γ, without any longitudinal shift, was typically 1.3% from the measured one (91 crystals) and the entropy at 298 K 1.2% (62), with nine in ten within about 6 and 4%, but one soft polar mode was 30% too low."}, "notes": ["The force constants are from frozen waves at 4 distinct wavevectors, on a superlattice that is at least 8 Å across.", "The LO–TO splitting is from Born charges and ε∞ found by perturbation theory with r²SCAN.", "The sums over the modes are given whether or not the crystal survives to each temperature, and leave out anharmonicity and thermal expansion.", "An instability between the calculated wavevectors could be missed, as could a weak one to a uniform strain.", "The Debye temperature is that of a Debye spectrum with the same mean frequency, and can lie far from the usual one, which rests on the sound waves.", "The dispersion's lines are in the reciprocal axes of the conventional cell, and run from Γ up to the wave that doubles the primitive cell. A point with * is interpolated, which is least sure for the lowest branches, and can make a real mode imaginary. At ζ = 0 the longitudinal modes have their shift for that direction. On a superlattice under 10 Å across, a low mode with * can be off by half or more, as one was in our test of HfVGe.", "Wavevectors q are in the reciprocal axes of the conventional cell.", "The vibrations are calculated without spin–orbit coupling, which can shift them with such heavy atoms.", "The remaining notes are on the crystal's structure and ground state.", "Without spin–orbit coupling, the gap in r²SCAN+rVV10 of a compound of Pb, Bi or Po can be far wider than the real one, as it is in PbTe and Bi₂Te₃.", "With spin–orbit coupling a gap in r²SCAN+rVV10 is usually too narrow, so it needn't be nearer the real one than the gap without."], "caution": "Some of these results are doubtful; see the notes after them.", "structure": {"cell": {"a": 4.19, "c": 60.455}, "sites": [["Bi", "6c", 0, 0, 0.4522], ["Sn", "3a", 0, 0, 0], ["Sn", "6c", 0, 0, 0.2751], ["Se", "6c", 0, 0, 0.0867], ["Se", "6c", 0, 0, 0.1894], ["Se", "6c", 0, 0, 0.3623]], "relaxed_in": "r²SCAN+rVV10", "starting_structure": "a calculated one, made by putting other elements into a structure from the Materials Project or the Crystallography Open Database and relaxing it with the learned potential PET-OMat"}, "values": {"has_imaginary_modes": false, "highest_frequency_cm-1": 175, "optical_frequencies_at_gamma_cm-1": [22, 22, 33, 33, 38, 42, 42, 52, 52, 59, 66, 66, 88, 88, 93, 107, 107, 111, 122, 122, 123, 133, 133, 137, 137, 147, 160, 165, 173, 175], "frequencies_at_zone_boundary_cm-1": {"q = (0, 0, 3/2)": [11, 11, 18, 19, 19, 29, 36, 36, 48, 48, 52, 52, 63, 66, 66, 82, 82, 91, 111, 111, 122, 122, 122, 133, 133, 137, 137, 147, 149, 162, 165, 174, 174], "q = (1/2, 0, 1/2)": [36, 42, 46, 46, 48, 52, 60, 62, 63, 64, 66, 68, 69, 73, 82, 86, 86, 92, 97, 100, 113, 120, 120, 122, 127, 129, 132, 134, 140, 144, 144, 157, 160], "q = (0, 1/2, 1)": [36, 43, 45, 46, 50, 53, 60, 62, 63, 66, 66, 68, 69, 73, 81, 81, 87, 92, 100, 105, 114, 116, 119, 119, 129, 129, 131, 138, 138, 142, 145, 157, 160]}, "dispersion_cm-1": {"(ζ, 0, 0)": {"ζ = 0": [0, 0, 0, 22, 22, 33, 35, 38, 42, 52, 52, 59, 66, 66, 88, 88, 93, 104, 107, 111, 122, 122, 123, 129, 133, 137, 137, 147, 154, 160, 165, 173, 175], "ζ = 3/4*": [36, 42, 42, 42, 53, 55, 56, 58, 61, 64, 73, 75, 84, 90, 91, 98, 102, 104, 105, 109, 113, 115, 119, 120, 124, 126, 129, 137, 143, 147, 153, 159, 165], "ζ = 3/2": [36, 43, 45, 46, 50, 53, 60, 62, 63, 66, 66, 68, 69, 73, 81, 81, 87, 92, 100, 105, 114, 116, 119, 119, 129, 129, 131, 138, 138, 142, 145, 157, 160]}, "(ζ, ζ, 0)": {"ζ = 0": [0, 0, 0, 22, 22, 33, 35, 38, 42, 52, 52, 59, 66, 66, 88, 88, 93, 104, 107, 111, 122, 122, 123, 129, 133, 137, 137, 147, 154, 160, 165, 173, 175], "ζ = 1/3*": [45, 46, 50, 50, 52, 57, 57, 75, 75, 76, 76, 93, 93, 98, 99, 101, 101, 105, 107, 107, 109, 110, 110, 113, 113, 114, 114, 123, 124, 124, 131, 146, 146], "ζ = 1/2": [36, 43, 45, 46, 50, 53, 60, 62, 63, 66, 66, 68, 69, 73, 81, 81, 87, 92, 100, 105, 114, 116, 119, 119, 129, 129, 131, 138, 138, 142, 145, 157, 160]}, "(0, 0, ζ)": {"ζ = 0": [0, 0, 0, 22, 22, 33, 33, 38, 42, 42, 52, 52, 59, 66, 66, 88, 88, 93, 107, 107, 121, 122, 122, 133, 133, 137, 137, 147, 148, 161, 165, 174, 175], "ζ = 3/4*": [8, 8, 11, 21, 21, 34, 35, 35, 44, 44, 52, 52, 61, 66, 66, 85, 85, 92, 109, 109, 121, 122, 122, 133, 133, 137, 137, 147, 149, 162, 165, 174, 175], "ζ = 3/2": [11, 11, 18, 19, 19, 29, 36, 36, 48, 48, 52, 52, 63, 66, 66, 82, 82, 91, 111, 111, 122, 122, 122, 133, 133, 137, 137, 147, 149, 162, 165, 174, 174]}}, "density_of_states": {"bin_width_cm-1": 10, "percent_of_modes": [0, 0, 1, 2, 9, 10, 9, 7, 6, 7, 10, 10, 11, 6, 5, 5, 2, 0]}, "mean_frequency_cm-1": 95, "mean_frequency_by_element_cm-1": {"Bi": 71, "Sn": 77, "Se": 113}, "debye_temperature_of_the_mean_frequency_K": 183, "widest_gap_cm-1": 0, "zero_point_energy_meV_per_atom": 17.7, "vibrational_free_energy_meV_per_atom": {"50 K": 16, "100 K": 8, "200 K": -23, "298 K": -65, "600 K": -241, "1000 K": -535}, "vibrational_entropy_J_per_K_mol_atoms": {"50 K": 8.7, "100 K": 21.2, "200 K": 37.0, "298 K": 46.6, "600 K": 63.9, "1000 K": 76.6}, "isochoric_heat_capacity_J_per_K_mol_atoms": {"50 K": 14.1, "100 K": 21.1, "200 K": 23.9, "298 K": 24.5, "600 K": 24.8, "1000 K": 24.9}, "isochoric_specific_heat_at_298_K_J_per_g_K": 0.216, "mean_on_site_force_constant_N_per_m": {"Bi": 80, "Sn": 47, "Se": 63}, "rms_displacement_along_one_axis_at_298_K_Å": {"Bi": 0.116, "Sn": 0.122, "Se": 0.105}, "rms_displacement_along_one_axis_at_0_K_Å": {"Bi": 0.038, "Sn": 0.046, "Se": 0.046}, "rms_displacement_by_axis_at_298_K_Å": {"Bi": {"c": 0.129, "perpendicular to c": 0.109}, "Sn": {"c": 0.132, "perpendicular to c": 0.117}, "Se": {"c": 0.115, "perpendicular to c": 0.1}}}, "ground_state": {"method": "r²SCAN+rVV10", "program": "dft", "energy_above_hull_meV_per_atom": 22, "magnetic_order": "none"}, "notes_on_the_results": {"notes": ["The optical frequencies at Γ are without the shift of the longitudinal modes, which takes none above the highest.", "The zone's boundary is listed only where a wave doubles the cell. The softest mode there has 42% of its kinetic energy on Sn, 33% on Bi and 25% on Se, and moves the atoms mostly perpendicular to c. Sn moves furthest.", "The spectrum has no gap wider than 6 cm⁻¹.", "The displacements are rough, since they rest on long waves that slide layers, chains or molecules past one another.", "The remaining notes are on the crystal's structure and ground state.", "Spin–orbit coupling takes the ground state's density of states at the Fermi level from 0.00 to 0.04 per eV per atom."]}, "run_times": {"this_property": ["r²SCAN+rVV10 single point (11 atoms, 200 k-points): 23 s on 4 vCPUs (AMD EPYC).", "r²SCAN+rVV10 single point, 42 runs: from 20 s (11 atoms, 200 k-points) to 72 s (22 atoms, 100 k-points) on 16 vCPUs (AMD EPYC), summing to 36 min.", "r²SCAN DFPT permittivity and Born charges with their ground state (11 atoms, 169 k-points, 1,352-point k-mesh for the density and further k-points of its own for the field's response): 5.0 min on 16 vCPUs (AMD EPYC).", "phonopy, phonon spectrum and thermal properties from given force constants (11 atoms): 3 s on 4 vCPUs (AMD EPYC).", "phonopy, phonon density of states from given force constants (11 atoms): 2 s on 4 vCPUs (AMD EPYC).", "phonopy, phonon dispersion from given force constants (11 atoms): 2 s on 4 vCPUs (AMD EPYC).", "Together these used 11 vCPU-hours."]}}